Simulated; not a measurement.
{"formula": "CaNiO3", "space_group": "P6_3mc", "property": "phonon spectrum", "method": {"name": "harmonic phonons by finite displacements in r²SCAN+U", "program": "Our DFT code for the forces and phonopy 4.13 for the interpolation, with our own scripts for the force constants and sums", "known_error": "In our tests of r²SCAN, 11 of 136 crystals with a measured structure had an imaginary mode, and in 7 crystals whose lowest mode was at 20i to 73i cm⁻¹, VASP's lay within 9 cm⁻¹ of it."}, "notes": ["The force constants are from frozen waves at 12 distinct wavevectors, on a superlattice that is at least 19 Å across.", "The LO–TO splitting is from Born charges and ε∞ found by perturbation theory in our DFT code with r²SCAN+U.", "The zone's boundary is listed only where a wave doubles the cell.", "The dispersion's lines are in the reciprocal axes of the conventional cell, and run from Γ up to the wave that doubles the primitive cell. A point with * is interpolated, which is least sure for the lowest branches, and can make a real mode imaginary. At ζ = 0 the longitudinal modes have their shift for that direction.", "A negative frequency is an imaginary one.", "The remaining notes are on the crystal's structure and ground state.", "In a compound of low-spin Fe, Co or Ni without moments, the gap in r²SCAN+U can be too wide as well as too narrow."], "caution": "Some of these results are doubtful; see the notes after them.", "structure": {"cell": {"a": 5.205, "c": 4.783}, "sites": [["Ca", "2b", "1/3", "2/3", 0], ["Ni", "2a", 0, 0, 0.1343], ["O", "6c", 0.1569, 0.8431, 0.3804]], "relaxed_in": "r²SCAN+U (U = 2.4 eV on Ni)", "starting_structure": "a calculated one from the Materials Project"}, "values": {"has_imaginary_modes": true, "most_imaginary_frequency_cm-1": -156, "most_imaginary_at": "Γ", "highest_frequency_cm-1": 720, "optical_frequencies_at_gamma_cm-1": [-156, 148, 153, 153, 168, 168, 183, 250, 294, 294, 328, 328, 427, 427, 468, 468, 489, 489, 510, 516, 571, 583, 583, 655, 655, 699, 709], "frequencies_at_zone_boundary_cm-1": {"M": [-66, -31, 83, 121, 123, 147, 163, 183, 192, 250, 293, 294, 315, 317, 354, 403, 429, 465, 477, 487, 493, 500, 510, 555, 577, 616, 656, 660, 681, 720], "A": [97, 97, 97, 97, 143, 143, 162, 162, 164, 164, 164, 164, 339, 339, 412, 412, 412, 412, 501, 501, 501, 501, 610, 610, 610, 610, 638, 638, 706, 706], "L": [97, 97, 126, 126, 166, 166, 171, 171, 204, 204, 212, 212, 321, 321, 392, 392, 429, 429, 497, 497, 513, 513, 607, 607, 616, 616, 630, 630, 664, 664]}, "dispersion_cm-1": {"(ζ, 0, 0)": {"ζ = 0": [-156, 0, 0, 0, 148, 153, 168, 168, 183, 250, 269, 294, 294, 328, 328, 427, 427, 468, 471, 489, 489, 510, 516, 571, 583, 583, 655, 699, 707, 709], "ζ = 1/4": [-122, -15, 61, 98, 137, 152, 160, 174, 178, 264, 265, 297, 306, 324, 340, 416, 429, 466, 473, 488, 496, 505, 508, 563, 580, 598, 656, 685, 691, 716], "ζ = 1/2": [-66, -31, 83, 121, 123, 147, 163, 183, 192, 250, 293, 294, 315, 317, 354, 403, 429, 465, 477, 487, 493, 500, 510, 555, 577, 616, 656, 660, 681, 720]}, "(ζ, ζ, 0)": {"ζ = 0": [-156, 0, 0, 0, 148, 153, 168, 168, 183, 250, 269, 294, 294, 328, 328, 427, 427, 468, 471, 489, 489, 510, 516, 571, 583, 583, 655, 699, 707, 709], "ζ = 1/3*": [-38, -37, 120, 120, 130, 152, 152, 174, 174, 249, 305, 309, 309, 331, 331, 417, 417, 469, 469, 494, 498, 501, 501, 553, 591, 591, 660, 678, 696, 696], "ζ = 1/2": [-66, -31, 83, 121, 123, 147, 163, 183, 192, 250, 293, 294, 315, 317, 354, 403, 429, 465, 477, 487, 493, 500, 510, 555, 577, 616, 656, 660, 681, 720]}, "(0, 0, ζ)": {"ζ = 0": [-156, 0, 0, 0, 153, 153, 168, 168, 181, 183, 250, 294, 294, 328, 328, 427, 427, 468, 468, 489, 489, 516, 571, 583, 583, 655, 655, 662, 706, 709], "ζ = 1/4": [-104, 16, 16, 123, 155, 155, 158, 158, 177, 219, 219, 219, 225, 378, 378, 424, 424, 452, 481, 481, 498, 498, 588, 588, 605, 642, 642, 656, 706, 707], "ζ = 1/2": [97, 97, 97, 97, 143, 143, 162, 162, 164, 164, 164, 164, 339, 339, 412, 412, 412, 412, 501, 501, 501, 501, 610, 610, 610, 610, 638, 638, 706, 706]}}, "density_of_states": {"bin_width_cm-1": 40, "percent_of_modes": [1, 3, 6, 10, 11, 5, 4, 3, 2, 5, 8, 4, 12, 1, 6, 7, 7, 5], "percent_imaginary": 1.7}, "mean_frequency_cm-1": null, "zero_point_energy_meV_per_atom": null, "vibrational_entropy_J_per_K_mol_atoms": null, "isochoric_heat_capacity_J_per_K_mol_atoms": null}, "ground_state": {"method": "r²SCAN+U", "program": "our DFT code", "energy_above_hull_meV_per_atom": 66, "magnetic_order": "none"}, "notes_on_the_results": {"notes": ["There are imaginary modes at 6 of the 12 wavevectors that were calculated. The lowest calculated mode is 156i cm⁻¹ at Γ. It has 100% of its kinetic energy on O, and moves the atoms mostly perpendicular to c. O moves furthest. So the crystal would distort at 0 K, unless zero-point motion prevents it. Heat can make such a structure stable, which harmonic phonons can't show.", "The optical frequencies at Γ are without the shift of the longitudinal modes, which takes none above the highest.", "The sums over the modes don't count as values, since they need every mode to be real. With every imaginary mode, which is 1.7% of all, taken as a real one of the same size, the sums over the zone give a mean frequency of 374 cm⁻¹, a zero-point energy of 69.5 meV per atom, and at 298 K an entropy of 19.0 and a heat capacity of 18.6 J/(K·mol of atoms).", "The remaining notes are on the crystal's structure and ground state.", "The crystal's relaxation moved far from the starting structure.", "Another structure of this formula, one from our own calculations in space group P6_322, lies 55 meV per atom below the crystal."]}, "run_times": {"this_property": ["Our DFT code, r²SCAN+U single point (10 atoms, 384 k-points): 20 s on 4 vCPUs (AMD EPYC).", "Our DFT code, r²SCAN+U single point, 110 runs: from 7 s (10 atoms, 384 k-points) to 91 s (40 atoms, 96 k-points) on 16 vCPUs (AMD EPYC), summing to 69 min.", "Our DFT code, r²SCAN+U DFPT permittivity and Born charges with their ground state (10 atoms, 150 k-points, 6×6×6 k-mesh for the field's response in a reduced basis, 800-point k-mesh for the sum of the electric susceptibility): 3.1 min on 4 vCPUs (AMD EPYC).", "phonopy, phonon spectrum and thermal properties from given force constants (10 atoms): 3 s on 4 vCPUs (AMD EPYC).", "phonopy, phonon density of states from given force constants (10 atoms): 3 s on 4 vCPUs (AMD EPYC).", "phonopy, phonon dispersion from given force constants (10 atoms): 2 s on 4 vCPUs (AMD EPYC).", "Together these used 19 vCPU-hours."]}}